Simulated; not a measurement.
{"material": "amorphous SiO₂/largely crystalline HfO₂ with an oxide layer of 50% In and 50% Nb, at 10.9×10¹⁴ cations/cm²", "family": "thinner and thicker dipole layers between amorphous silica and largely crystalline hafnia", "design": {"dopant": "Nb", "codopant": "In", "share": 50, "cations": 12}, "added_cations_1e14_per_cm2": {"In": 5.44, "Nb": 5.44}, "method": "Learned potentials made this structure. NEP89 quenched the two films, and PET-MAD relaxed them, and then, with every mass set to 25 u, melted the middle of the stack at 5000 K, held it at 3200 K for 4.5 ps, cooled it to 1400 K in 9 ps and then to 100 K, and relaxed it. r²SCAN at 500 eV (PAW, Γ point, dipole correction) then relaxed it for up to 12 steps, towards 0.12 eV/Å. Atoms tagged 0 stayed where the potentials put them, and those tagged 2 moved as one body. The undoped stacks' and crystalline oxides' values were calculated beforehand in the DFT code, with the same PAW files. A threshold shift is the vacuum step of a blank, which is the same stack with a layer of HfO₂, less this stack's. The blank's layer has as many cations as this one. What HSE06 adds to the blank is taken from a blank with eight. No cell was tested for whether bonds still join the silica to the hafnia.", "check_against_measurements": "At this dose the method failed its check. With La, Al and Y, mean shifts from the blank were 0.37 V off, where predicting no shift gives 0.29, though the three came out in the measured order. From the stack with no layer, which wasn't the check's zero, they were 0.20 V off. The measured values were interpolated or scaled from other doses, and the other elements and quantities are unchecked at this one. No measured shift was compared for In. No measured shift was compared for Nb.", "limits": "There is no silicon channel, gate metal or fixed charge, and the layer was put at the interface by hand. The potentials have no explicit long-range electrostatics. PET-MAD's energies favour large dipoles more than r²SCAN's do, so it probably exaggerates differences between layers. The slab's free faces can set its gap. The melt's height is fixed by an assumed volume for each oxide, which the added thickness mostly repeats.", "note": "This is one small glass. Its step scatters from glass to glass by 0.6 to 1.2 V, depending on the layer, so only the mean of many is a prediction. A state's shares are as the DFT code divides it among the atoms, and another division would give other shares.", "zero_of_the_shifts": "The blank only adds HfO₂ to HfO₂, which should shift nothing, yet its vacuum step lies 0.41 ± 0.05 V from that of the stack with no layer, for an unknown cause. So the zero of these shifts is unsure by about that much, and those from the blank were mostly more negative than the measured ones. This layer's mean shift is negative from the blank and positive from the stack with no layer, so the calculation doesn't show which way it moves a threshold.", "threshold_shift_of_all_cells_V": {"mean": -0.185, "standard_error": 0.071, "cells": 127, "mean_from_the_stack_with_no_layer": 0.226}, "r2SCAN": {"vacuum_step_hafnia_less_silica_eV": -0.92, "slab_gap_eV": 2.919, "highest_filled_state_shares": {"O": 0.95, "Si": 0.0, "Hf": 0.02, "Nb": 0.02, "In": 0.0}, "lowest_empty_state_shares": {"O": 0.52, "Si": 0.03, "Hf": 0.02, "Nb": 0.09, "In": 0.34}, "threshold_shift_V": -0.996, "largest_force_left_eV_per_angstrom": 0.112, "dopants": {"In": {"effective_coordination_number": 4.74, "oxygen_bond_angstrom": 2.135, "share_of_its_oxygens_on_Si": 0.35, "share_of_its_oxygens_on_Hf": 0.3}, "Nb": {"effective_coordination_number": 4.76, "oxygen_bond_angstrom": 1.931, "share_of_its_oxygens_on_Si": 0.33, "share_of_its_oxygens_on_Hf": 0.41}}, "Si_O_Si_bridges": 40, "oxygens_on_one_Si": 16, "O_O_bonds": 0}, "structure_from_the_learned_potentials": {"cell_angstrom": [10.5, 10.5, 31.0], "elements": "O Si Si Si O O O Si O O O Si Si O Si O Si Si Si O Si O O Si O O O Si Si O O O O O Si O O Si O O Si O O O O Si O O Si O O O O Si O Si O O O Si Si O O Si O O O O O O O O O O O O O O O Hf O O O Hf O O O Hf O O Hf O Hf O O O O Hf O O O Hf O O Hf O O Hf Hf Hf O O O Hf O Hf O O O O O Hf Hf Hf Hf O O O Hf Hf O O Hf O O O Hf Hf Hf O Hf O O O O O O O O O O O O O O Nb Nb O In O O In O Nb O O O O In O O In Nb Nb In In O Nb O O", "tags": "001111000001101110010001101001100011101001111100110101001111100011011110122121111112121212212111211222211221211221212212121221111222122211212221111111111111111111111111111111111111", "positions_angstrom": [[3.377, 3.662, 5.98], [4.443, 4.417, 6.963], [7.186, 6.598, 9.125], [2.231, 5.021, 14.598], [8.826, 9.038, 21.185], [0.391, 7.316, 12.806], [4.053, 10.207, 8.428], [3.452, 9.07, 7.425], [10.32, 10.194, 5.793], [0.429, 7.787, 7.076], [9.6, 4.135, 7.291], [2.626, 9.348, 13.317], [4.576, 0.495, 9.788], [0.727, 4.237, 5.336], [6.514, 2.972, 13.637], [2.232, 3.913, 10.503], [0.609, 8.27, 11.511], [1.226, 7.245, 8.425], [0.24, 4.218, 8.41], [4.952, 2.777, 14.201], [5.361, 7.169, 6.908], [0.87, 9.965, 8.248], [9.397, 2.346, 5.302], [8.543, 9.219, 10.397], [0.398, 1.401, 10.202], [4.699, 8.564, 6.521], [8.478, 2.007, 10.991], [9.644, 3.925, 5.704], [10.428, 0.563, 8.923], [1.752, 9.351, 11.948], [9.023, 10.263, 9.273], [4.219, 6.012, 6.841], [7.773, 5.666, 7.935], [6.551, 6.678, 5.916], [1.748, 3.692, 12.038], [5.586, 6.64, 12.309], [0.168, 3.267, 12.099], [0.819, 9.331, 6.748], [6.588, 1.627, 12.65], [2.749, 7.837, 8.263], [1.814, 3.294, 6.182], [8.071, 7.811, 9.767], [2.178, 4.947, 12.957], [3.542, 0.209, 13.533], [6.052, 8.8, 14.362], [9.071, 9.996, 16.41], [6.019, 4.172, 6.571], [0.948, 5.666, 8.521], [7.122, 1.144, 11.189], [6.113, 1.182, 9.914], [9.992, 1.498, 7.67], [9.7, 9.071, 11.472], [1.41, 1.772, 5.772], [3.722, 3.483, 9.963], [2.364, 9.515, 6.297], [7.235, 5.285, 6.426], [7.606, 0.132, 16.12], [9.957, 3.805, 9.734], [0.817, 7.707, 9.984], [9.96, 2.609, 10.803], [5.904, 5.216, 11.572], [4.112, 3.984, 8.488], [5.928, 7.349, 8.436], [10.37, 1.303, 6.088], [6.849, 5.572, 10.314], [7.416, 3.192, 14.921], [1.483, 3.366, 7.78], [7.36, 9.973, 11.315], [3.703, 1.86, 9.959], [6.627, 4.276, 12.675], [4.478, 9.907, 10.948], [8.346, 4.826, 5.309], [7.749, 4.366, 17.879], [3.366, 5.228, 23.88], [10.364, 10.477, 23.877], [8.534, 1.342, 22.055], [6.864, 7.755, 23.69], [6.52, 3.774, 19.841], [4.508, 6.152, 18.79], [3.324, 7.979, 21.689], [5.253, 9.004, 21.854], [1.339, 3.656, 21.428], [0.492, 8.482, 19.646], [10.365, 3.754, 25.266], [10.333, 0.862, 20.032], [8.614, 2.46, 25.637], [5.07, 1.215, 21.982], [1.615, 1.09, 24.16], [9.604, 6.615, 16.546], [5.114, 7.712, 25.646], [3.366, 3.752, 25.263], [1.535, 9.086, 21.861], [5.117, 1.089, 24.16], [8.553, 3.818, 21.347], [1.653, 1.229, 21.94], [3.43, 9.226, 20.076], [3.364, 2.501, 23.676], [8.456, 10.33, 19.64], [1.343, 5.919, 18.112], [1.619, 4.9, 25.697], [3.365, 10.474, 23.874], [8.615, 6.346, 24.177], [1.614, 2.46, 25.631], [4.758, 3.224, 17.414], [1.35, 4.514, 19.546], [8.615, 10.157, 25.694], [10.366, 5.23, 23.884], [7.084, 7.92, 21.491], [10.364, 9.009, 25.272], [1.634, 10.323, 20.289], [3.658, 8.116, 13.268], [5.115, 2.459, 25.632], [10.358, 2.505, 23.679], [5.146, 10.368, 20.369], [5.116, 4.899, 25.696], [10.475, 7.596, 21.52], [10.356, 7.756, 23.691], [8.612, 7.714, 25.652], [1.604, 2.867, 18.125], [6.864, 2.503, 23.677], [8.71, 6.186, 14.161], [8.614, 1.093, 24.162], [5.069, 5.194, 20.413], [5.117, 6.341, 24.174], [6.866, 3.752, 25.265], [6.818, 1.184, 20.049], [4.791, 6.501, 21.923], [3.621, 5.648, 15.204], [6.822, 2.598, 21.577], [3.365, 9.008, 25.269], [6.867, 5.228, 23.882], [1.616, 10.155, 25.691], [10.168, 2.446, 21.438], [5.114, 10.155, 25.692], [1.612, 7.713, 25.644], [8.617, 4.901, 25.698], [3.371, 1.802, 17.939], [3.27, 2.686, 21.564], [6.865, 9.007, 25.272], [2.085, 0.105, 18.157], [1.615, 6.342, 24.174], [6.866, 10.475, 23.877], [3.363, 7.753, 23.689], [3.941, 8.832, 16.497], [9.451, 8.921, 15.23], [9.019, 9.352, 17.936], [3.323, 4.064, 19.982], [6.91, 6.16, 20.453], [10.372, 5.923, 20.162], [10.015, 3.516, 19.344], [1.688, 9.347, 14.65], [6.25, 5.986, 15.851], [1.08, 8.306, 17.052], [4.703, 4.263, 11.01], [3.054, 1.057, 16.007], [8.322, 5.014, 19.621], [10.209, 2.301, 17.581], [5.046, 3.715, 21.896], [8.152, 4.976, 15.859], [1.03, 5.949, 15.058], [8.53, 1.6, 18.232], [4.719, 5.279, 17.025], [6.717, 9.157, 19.788], [10.11, 7.197, 14.625], [8.607, 6.667, 18.777], [10.288, 0.65, 16.488], [8.687, 6.717, 22.139], [5.205, 0.628, 17.923], [5.477, 8.972, 12.38], [2.506, 2.379, 12.619], [9.816, 3.534, 16.408], [5.775, 9.815, 16.236], [3.299, 1.981, 14.278], [2.244, 9.571, 16.515], [6.614, 2.412, 18.099], [5.109, 6.903, 14.378], [2.267, 3.447, 15.072], [10.43, 7.14, 18.247], [1.775, 6.587, 21.971], [3.424, 1.34, 19.968]]}, "structure_after_r2SCAN": {"cell_angstrom": [10.5, 10.5, 31.0], "elements": "O Si Si Si O O O Si O O O Si Si O Si O Si Si Si O Si O O Si O O O Si Si O O O O O Si O O Si O O Si O O O O Si O O Si O O O O Si O Si O O O Si Si O O Si O O O O O O O O O O O O O O O Hf O O O Hf O O O Hf O O Hf O Hf O O O O Hf O O O Hf O O Hf O O Hf Hf Hf O O O Hf O Hf O O O O O Hf Hf Hf Hf O O O Hf Hf O O Hf O O O Hf Hf Hf O Hf O O O O O O O O O O O O O O Nb Nb O In O O In O Nb O O O O In O O In Nb Nb In In O Nb O O", "tags": "001111000001101110010001101001100011101001111100110101001111100011011110122121111112121212212111211222211221211221212212121221111222122211212221111111111111111111111111111111111111", "positions_angstrom": [[3.377, 3.662, 5.98], [4.443, 4.417, 6.963], [7.176, 6.569, 9.128], [2.232, 4.682, 14.565], [8.948, 8.208, 20.962], [0.395, 7.081, 12.651], [4.053, 10.207, 8.428], [3.452, 9.07, 7.425], [10.32, 10.194, 5.793], [0.429, 7.787, 7.076], [9.6, 4.135, 7.291], [2.693, 9.158, 13.166], [4.638, 0.415, 9.778], [0.727, 4.237, 5.336], [6.471, 2.759, 13.557], [2.257, 3.75, 10.497], [0.597, 8.16, 11.464], [1.226, 7.245, 8.425], [0.24, 4.218, 8.41], [4.896, 2.631, 14.05], [5.361, 7.169, 6.908], [0.87, 9.965, 8.248], [9.397, 2.346, 5.302], [8.587, 9.149, 10.39], [0.398, 1.392, 10.2], [4.699, 8.564, 6.521], [8.47, 1.948, 10.978], [9.644, 3.925, 5.704], [10.428, 0.563, 8.923], [1.798, 9.182, 11.822], [9.054, 10.217, 9.282], [4.219, 6.012, 6.841], [7.773, 5.666, 7.935], [6.551, 6.678, 5.916], [1.785, 3.44, 12.022], [5.623, 6.431, 12.35], [0.164, 3.211, 12.096], [0.819, 9.331, 6.748], [6.57, 1.425, 12.597], [2.749, 7.837, 8.263], [1.814, 3.294, 6.182], [8.101, 7.746, 9.764], [2.339, 4.645, 12.937], [3.669, -0.04, 13.373], [6.143, 8.478, 14.205], [9.077, 9.534, 16.231], [6.019, 4.172, 6.571], [0.948, 5.666, 8.521], [7.149, 1.021, 11.142], [6.173, 1.087, 9.849], [9.992, 1.498, 7.67], [9.715, 9.0, 11.5], [1.41, 1.772, 5.772], [3.755, 3.397, 9.944], [2.364, 9.515, 6.297], [7.235, 5.285, 6.426], [7.64, -0.212, 16.005], [9.951, 3.784, 9.729], [0.737, 7.691, 9.919], [9.94, 2.586, 10.799], [5.958, 5.054, 11.562], [4.112, 3.984, 8.488], [5.928, 7.349, 8.436], [10.37, 1.303, 6.088], [6.849, 5.516, 10.296], [7.345, 2.848, 14.88], [1.483, 3.366, 7.78], [7.388, 9.868, 11.276], [3.781, 1.782, 9.961], [6.696, 4.059, 12.61], [4.583, 9.762, 10.876], [8.346, 4.826, 5.309], [8.024, 3.9, 17.774], [3.448, 4.232, 23.481], [10.447, 9.481, 23.478], [8.643, 0.422, 21.572], [6.947, 6.76, 23.29], [6.661, 2.946, 19.531], [4.138, 5.378, 18.785], [3.427, 6.992, 21.25], [5.327, 8.026, 21.454], [1.549, 2.796, 21.081], [0.607, 7.74, 19.324], [10.448, 2.758, 24.866], [10.499, 0.067, 19.721], [8.696, 1.465, 25.238], [5.19, 0.264, 21.637], [1.697, 0.095, 23.76], [9.486, 6.14, 16.357], [5.197, 6.717, 25.246], [3.448, 2.757, 24.863], [1.682, 8.161, 21.533], [5.199, 0.094, 23.76], [8.661, 2.971, 21.093], [1.74, 0.329, 21.612], [3.516, 8.328, 19.685], [3.446, 1.506, 23.277], [8.566, 9.656, 19.496], [1.348, 5.163, 17.739], [1.701, 3.905, 25.297], [3.447, 9.479, 23.475], [8.698, 5.35, 23.778], [1.697, 1.464, 25.231], [4.941, 2.684, 17.137], [1.553, 3.789, 19.234], [8.698, 9.161, 25.294], [10.448, 4.234, 23.485], [7.204, 7.084, 21.105], [10.447, 8.014, 24.873], [1.761, 9.466, 19.979], [3.668, 7.88, 13.132], [5.198, 1.463, 25.232], [10.44, 1.51, 23.279], [5.229, 9.468, 20.026], [5.198, 3.904, 25.296], [10.559, 6.77, 21.162], [10.439, 6.761, 23.292], [8.695, 6.718, 25.252], [1.692, 2.26, 17.759], [6.946, 1.508, 23.278], [8.676, 5.762, 13.951], [8.697, 0.098, 23.763], [5.143, 4.243, 20.102], [5.2, 5.346, 23.774], [6.949, 2.757, 24.866], [6.854, 0.349, 19.694], [4.846, 5.492, 21.622], [3.55, 5.387, 15.217], [6.93, 1.714, 21.202], [3.448, 8.013, 24.87], [6.95, 4.233, 23.482], [1.699, 9.16, 25.291], [10.318, 1.64, 21.08], [5.196, 9.16, 25.292], [1.695, 6.718, 25.244], [8.699, 3.906, 25.298], [3.507, 1.31, 17.841], [3.362, 1.737, 21.232], [6.948, 8.012, 24.872], [2.156, -0.481, 17.88], [1.698, 5.347, 23.774], [6.948, 9.48, 23.478], [3.445, 6.758, 23.289], [3.989, 8.279, 16.116], [9.37, 8.472, 15.017], [9.067, 8.825, 17.705], [3.517, 2.921, 19.458], [6.854, 5.373, 20.035], [10.506, 5.109, 19.827], [10.242, 2.782, 19.147], [1.698, 9.175, 14.45], [6.189, 5.603, 15.809], [1.114, 7.695, 16.711], [4.745, 4.134, 10.997], [3.184, 0.642, 15.842], [8.502, 4.39, 19.522], [10.29, 1.747, 17.297], [5.112, 2.789, 21.551], [8.125, 4.597, 15.74], [0.932, 5.53, 14.878], [8.673, 1.054, 18.103], [4.664, 4.769, 16.916], [6.872, 8.362, 19.492], [10.056, 6.781, 14.41], [8.76, 6.216, 18.814], [10.353, 0.101, 16.237], [8.766, 5.725, 21.655], [5.245, 0.065, 17.66], [5.507, 8.681, 12.26], [2.402, 2.05, 12.584], [9.835, 2.981, 16.154], [5.763, 9.481, 15.96], [3.317, 1.689, 14.219], [2.27, 9.021, 16.285], [6.794, 1.765, 17.694], [5.009, 6.692, 14.42], [2.288, 3.121, 15.052], [10.501, 6.451, 17.963], [1.863, 5.63, 21.507], [3.516, 0.385, 19.71]]}, "run_times": ["melt and quench of 2 cells with the learned potential PET-MAD, 64 runs (180 atoms): 2,372 to 5,645 s each on 4 vCPUs (AMD EPYC, Intel Xeon).", "r²SCAN relaxation, 128 runs (180 atoms): 135 to 1,018 s each on 16 vCPUs (AMD EPYC, Intel Xeon).", "HSE06 single point, 4 runs (180 atoms): 771 to 895 s each on 16 vCPUs (AMD EPYC)."]}